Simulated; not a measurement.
{"formula": "GdSBr", "space_group": "P2_1/c", "property": "band gap", "method": {"name": "HSE06, without phonons or spin–orbit coupling", "program": "dft", "known_error": "In our tests on 150 semiconductors to which it gave 1 to 4 eV, HSE06 missed the measured gap by 0.3 eV on average, and was up to about 1 eV too narrow in ionic ones."}, "notes": ["HSE06's band edges were sought on its k-mesh, at points where the ground state's bands lie at or near their edges, and where its own levels pointed to a narrower gap. So a place that symmetry doesn't fix is usually taken from those bands, and is only rough.", "HSE06 with spin–orbit coupling isn't set up here for magnets.", "Coordinates of k are in the reciprocal axes of the conventional cell.", "The remaining notes are on the crystal's structure and ground state.", "r²SCAN+rVV10 can choose the wrong magnetic order, or give one to a crystal that really has none."], "caution": "The crystal's structure or ground state is in some doubt; see the notes after the results.", "structure": {"cell": {"a": 6.783, "b": 6.93, "c": 6.786, "beta": 99.21}, "sites": [["Gd", "4e", 0.1803, 0.0372, 0.2903], ["S", "4e", 0.0577, 0.7393, 0.5077], ["Br", "4e", 0.4161, 0.117, 0.7126]], "relaxed_in": "r²SCAN+rVV10", "starting_structure": "a calculated one from the Materials Project"}, "values": {"band_gap_eV": 3.56, "gap_type": "indirect", "valence_top_at": "near k = (0.33, 0.33, 0)", "conduction_bottom_at": "Γ", "least_direct_gap_eV": 3.59, "least_direct_gap_at": "Γ", "band_gap_with_spin_orbit_eV": null}, "ground_state": {"method": "r²SCAN+rVV10", "program": "dft", "energy_above_hull_meV_per_atom": 0, "band_gap_eV": 2.69, "magnetic_order": "antiferromagnetic", "kind_of_order_is_decided_in_this_method": false}, "notes_on_the_results": {"notes": ["The remaining notes are on the crystal's structure and ground state.", "The magnetic order is undecided, since the lowest states are too close to rank with confidence."]}, "run_times": {"this_property": ["HSE06 single point with band energies (12 atoms, 3×3×3 k-mesh, bands at 10 k-points, spin-polarised): 64 s on 16 vCPUs (Intel Xeon)."]}}